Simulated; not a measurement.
{"formula": "Ni5CuZn6", "space_group": "Cmmm", "property": "plasma frequency and Fermi velocity", "method": {"name": "r²SCAN", "program": "The DFT code and BoltzTraP2 26.3.1", "known_error": "In our tests on 28 metals, its plasma frequencies missed the measured ones by 13% in the median and were mostly too high, most of all in the magnets Fe and FeSn, at 1.7 and 2.6 times the measured."}, "notes": ["BoltzTraP2 interpolated the bands from 1672 irreducible k-points. The sums over the Fermi surface are at 300 K, without spin–orbit coupling. The plasma frequency is Drude's, unscreened. All electrons are taken to have one mean free path λ, which isn't calculated. Correlations that make electrons heavier are left out."], "values": {"plasma_frequency_eV": 6.02, "rms_fermi_velocity_1e5_m_per_s": 5.79, "resistivity_times_mean_free_path_1e-16_ohm_m2": 8.67, "lowest_plasma_frequency_eV": 5.07, "highest_plasma_frequency_eV": 6.59, "resistivity_times_mean_free_path_along_best_axis_1e-16_ohm_m2": 7.31, "resistivity_times_mean_free_path_along_worst_axis_1e-16_ohm_m2": 11.7}, "structure": {"cell": {"a": 4.125, "b": 12.38, "c": 5.503}, "sites": [["Ni", "2a", 0, 0, 0], ["Ni", "4i", 0, 0.3347, 0], ["Ni", "4j", 0, 0.3344, 0.5], ["Cu", "2d", 0, 0, 0.5], ["Zn", "4l", 0, 0.5, 0.2468], ["Zn", "8n", 0, 0.1686, 0.2483]], "relaxed_in": "r²SCAN", "starting_structure": "a calculated one from the Alexandria database"}, "ground_state": {"method": "r²SCAN", "program": "dft", "energy_above_hull_meV_per_atom": 16, "magnetic_order": "none"}, "notes_on_the_results": {"notes": ["The plasma frequency is 6.59 eV along a, 6.29 along b and 5.07 along c, with a root mean square of 6.02. On their own k-mesh, these sums have 0.48 states per eV and atom at the Fermi level.", "The resistivity times λ is 7.31 × 10⁻¹⁶ Ω m² along a, 8.08 along b and 11.7 along c, with a harmonic mean of 8.67."]}, "run_times": {"this_property": ["r²SCAN single point with band energies, 8 runs (12 atoms, 320 k-points): from 12 s (bands at 102 k-points) to 24 s (bands at 662 k-points) on 16 vCPUs (AMD EPYC), summing to 2.6 min.", "BoltzTraP2, band interpolation and Boltzmann transport, 4 runs (12 atoms, 7 bands): from 10 s (102 irreducible k-points) to 38 s (1,672 irreducible k-points) on 4 vCPUs (Intel Xeon), summing to 72 s.", "Together these used 47 vCPU-minutes."]}}